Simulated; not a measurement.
{"formula": "Ba2Ag2ThSe5", "space_group": "C2/m", "property": "relaxed structure and formation energy", "method": {"name": "r²SCAN+rVV10", "program": "our DFT code"}, "notes": ["A learned potential took the relaxation's first steps, and DFT finished it. No distortion of lower symmetry was looked for, except any that an order of spins or orbitals brings, so the crystal may be unstable against one.", "The values with spin–orbit coupling rest on a further run, with no atom moved. All the others leave it out. In our tests on ThN and ThTe, the coupling raised the formation energy by 0.01 eV per atom in our DFT code, but by 0.06 and 0.03 in VASP.", "The hull is built from a list of measured and predicted phases of these elements, in the same method. Most of those were relaxed by a learned potential and then loosely by DFT, which in a few left the potential's cell as it was.", "In our tests the cohesive energies of 22 transition metals missed by 0.4 eV per atom on average, and a compound carries its elements' errors in proportion.", "In our tests the cohesive energies of Th to Cm missed by up to 1 eV per atom.", "A label such as Se1 counts that element's sites, in the structure's order.", "The formation energy is relative to fcc Ag, bcc Ba, fcc Th and trigonal Se.", "Our list of phases has no other structure of this formula, so none was compared.", "Thorium has no stable isotope, so this crystal is radioactive.", "r²SCAN+rVV10 puts Cu's and Ag's filled d levels too high, so such a compound's gap is typically 0.6 to 1.1 eV too narrow, and can close."], "values": {"formation_energy_eV_per_atom": -1.648, "energy_above_hull_meV_per_atom": 0, "cohesive_energy_eV_per_atom": 4.71, "band_gap_eV": 1.29, "gap_is_direct": false, "least_direct_gap_eV": 1.55, "density_g_per_cm3": 6.51, "volume_Å3_per_atom": 28.51, "magnetic_order": "none", "formation_energy_with_spin_orbit_eV_per_atom": -1.646, "band_gap_with_spin_orbit_eV": 1.25, "least_direct_gap_with_spin_orbit_eV": 1.53, "dimensions_of_bonding": 3, "is_polar": false, "nearest_neighbours_Å": {"Ag–Se": 2.61, "Th–Se": 2.9, "Ba–Se": 3.22}, "neighbours": {"Ag": "4 Se (1 at 2.61, 2 at 2.62 and 1 at 2.71 Å) and 2 Th at 3.56 Å [AgSe₄ tetrahedron, angles 99 to 114°]", "Ba": "8 Se (7 at 3.22 to 3.57 and 1 at 4.16 Å) and 3 Ag (1 at 3.84 and 2 at 4.01 Å) [1 more Se at 4.78 Å]", "Th": "6 Se (2 at 2.90 and 4 at 2.98 Å) and 4 Ag at 3.56 Å [ThSe₆ octahedron, angles 85 to 95°]", "Se1": "2 Ag at 2.61 Å (180° apart) and 4 Ba at 3.22 Å", "Se2": "2 Ag at 2.62 Å (114° apart), 1 Th at 2.90 Å and 3 Ba (2 at 3.26 and 1 at 4.16 Å)", "Se3": "1 Ag at 2.71 Å, 2 Th at 2.98 Å and 3 Ba (1 at 3.45 and 2 at 3.57 Å)"}, "lowest_mixture_of_other_formulas": [{"formula": "BaAg2Se2", "space_group": "Pnma", "share_of_atoms": 0.5, "formation_energy_eV_per_atom": -1.047, "structure_is_by_analogy": true}, {"formula": "BaTh2Se5", "space_group": "P2_1/c", "share_of_atoms": 0.4, "formation_energy_eV_per_atom": -2.195, "structure_is_by_analogy": true}, {"formula": "BaSe", "space_group": "Fm-3m", "share_of_atoms": 0.1, "formation_energy_eV_per_atom": -2.395, "structure_is_from": "the Materials Project"}], "energy_above_that_mixture_meV_per_atom": -7}, "structure": {"cell": {"a": 14.374, "b": 4.391, "c": 10.209, "beta": 117.76}, "sites": [["Ag", "4i", 0.4297, 0, 0.6944], ["Ba", "4i", 0.1677, 0, 0.7091], ["Th", "2a", 0, 0, 0], ["Se", "2d", 0, 0.5, 0.5], ["Se", "4i", 0.1684, 0, 0.302], ["Se", "4i", 0.383, 0, 0.0556]], "relaxed_in": "r²SCAN+rVV10", "before_relaxation": {"source": "a calculated one, made by putting other elements into a structure from the Materials Project or the Crystallography Open Database and relaxing it with the learned potential PET-OMat", "space_group": "C2/m", "cell": {"a": 14.599, "b": 4.423, "c": 10.408, "beta": 117.8}, "sites": [["Ag", "4i", 0.4321, 0, 0.697], ["Ba", "4i", 0.1678, 0, 0.7098], ["Th", "2a", 0, 0, 0], ["Se", "2d", 0, 0.5, 0.5], ["Se", "4i", 0.1669, 0, 0.2975], ["Se", "4i", 0.3844, 0, 0.0544]]}}, "notes_on_the_results": {"notes": ["Through its 4 Se, Ag shares edges with 5 Ba and 2 Th, and corners with 3 Ag (Ag–Se–Ag 114 to 180°) and 3 Ba. Through its 8 Se, Ba shares faces with 2 Ba, edges with 5 Ag, 5 Ba and 3 Th, and corners with 3 Ag, 2 Ba and 3 Th. Through its 6 Se, Th shares edges with 4 Ag, 6 Ba and 2 Th, and corners with 6 Ba.", "The relaxed crystal is itself among the listed phases, one built by analogy with a form of Ba₂Cu₂ThSe₅.", "No moments survive from a start with parallel spins.", "The band gap is indirect, from Γ to the zone-boundary point k = (1, 0, 0). The least direct gap lies at the zone-boundary point k = (1, 0, 0). Here k is in the reciprocal axes of the conventional cell."], "on_the_method": {"known_error": "On compounds with a large volume per atom in our tests, it missed measured formation enthalpies by 0.06 eV per atom and volumes by 1.7% on average. Its competing phases and elements may have used any of our builds. Put on one zero, their energies agreed within 0.13 meV per atom in nine of ten, but about one magnetic run in fifty ended in another state."}}, "run_times": {"relaxation_and_ground_state": ["The learned potential PET-MAD, first guess at the structure, which DFT may not use (10 atoms): 14 s on 4 vCPUs (AMD EPYC).", "Our DFT code, r²SCAN+rVV10 single point, 3 runs (10 atoms): from 10 s (24 k-points) to 31 s (144 k-points) on 4 vCPUs (Intel Xeon), summing to 56 s.", "Our DFT code, r²SCAN+rVV10 relaxation (10 atoms, 36 k-points, 7 steps): 27 s on 4 vCPUs (Intel Xeon 6975P-C).", "Our DFT code, r²SCAN+rVV10 single point with band energies, 2 runs (10 atoms, 36 k-points): 9 s (bands at 12 k-points) and 33 s (bands at 89 k-points) on 4 vCPUs.", "Our DFT code, r²SCAN+rVV10+SOC single point with band energies (10 atoms, 24 k-points, bands at 10 k-points): 33 s on 4 vCPUs (Intel Xeon 6975P-C).", "Together these used 11 vCPU-minutes."]}}